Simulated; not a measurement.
{"formula": "Pb2InBr5", "space_group": "P2_1/c", "property": "refractive index and optical absorption", "method": {"name": "r²SCAN+rVV10 by independent particles, moved to HSE06's gap, without excitons, local fields, phonons or spin–orbit coupling", "program": "dft", "known_error": "In our tests on 54 crystals with direct gaps over 1.2 eV, it missed the refractive index measured below the gap by 3% on average, while Abbe numbers were about a quarter too high, and absorption near the edge was often only half the measured."}, "notes": ["If p, d or f levels of Pb form a band edge, spin–orbit coupling mixes them, which can brighten a weak or forbidden transition, though not one that parity forbids, and can shrink the spread between polarisations.", "The onsets share the error of HSE06's gap. In our tests on ten halides of Tl or Pb, HSE06 without spin–orbit coupling missed the measured gap by 0.3 eV on average, either way.", "In our tests on five halides of Tl or Pb, HSE06's gap with the coupling was 0.4 to 1.0 eV narrower than the measured one.", "The remaining notes are on the crystal's structure and ground state.", "Without spin–orbit coupling, the gap in r²SCAN+rVV10 of a halide of Tl or Pb is typically about 10% too narrow.", "With spin–orbit coupling a gap in r²SCAN+rVV10 is usually too narrow, so it needn't be nearer the real one than the gap without."], "caution": "Some of these results are doubtful; see the notes after them.", "values": {"refractive_index_at_long_wavelengths": 2.4, "electronic_permittivity": 5.74, "refractive_index_at_589_nm": 2.56, "refractive_index_at_589_nm_by_polarisation": {"along c": 2.53, "along b": 2.54, "along a": 2.59}, "birefringence_at_long_wavelengths": 0.046, "birefringence_at_589_nm": 0.062, "abbe_number": 11, "onset_of_direct_absorption_at_1_per_μm_eV": 3.27, "onset_above_band_gap_eV": 0.19, "onset_of_direct_absorption_at_10_per_μm_eV": 3.53, "direct_absorption_at_589_nm_per_μm": 0, "efficiency_of_an_ideal_solar_cell_0.5_μm_thick_by_direct_absorption_percent": 2.4}, "structure": {"cell": {"a": 9.242, "b": 8.26, "c": 12.989, "beta": 90.34}, "sites": [["Pb", "4e", 0.0086, 0.014, 0.1776], ["Pb", "4e", 0.2549, 0.0742, 0.4933], ["In", "4e", 0.4898, 0.5389, 0.3308], ["Br", "4e", 0.0435, 0.6662, 0.0961], ["Br", "4e", 0.225, 0.0365, 0.9986], ["Br", "4e", 0.2298, 0.6556, 0.8124], ["Br", "4e", 0.2342, 0.187, 0.7233], ["Br", "4e", 0.4567, 0.6764, 0.0877]], "relaxed_in": "r²SCAN+rVV10", "starting_structure": "a calculated one from the Materials Cloud three-dimensional crystals database, as copied in the data set Massive Atomic Diversity"}, "ground_state": {"method": "r²SCAN+rVV10", "program": "dft", "energy_above_hull_meV_per_atom": 0, "magnetic_order": "none"}, "notes_on_the_results": {"notes": ["Every transition is moved up by 0.43 eV, which makes the least direct gap 3.08 eV, as in HSE06. That is also its band gap.", "The transition across r²SCAN+rVV10's least direct gap, at Γ, is forbidden or nearly so: its Kane energy 2|p|²/m is under 0.01 eV. The first transition at that point whose mean Kane energy is 1 eV or more lies 0.14 eV higher.", "Some polarisation reaches 1 per μm at 3.21 eV, and at 3.38 eV all of them do, a spread of 0.17 eV. The first polarisation lies at 12° from a and the last along b, 90° apart.", "Up to 10 eV, the mean ε₂, smoothed by 0.1 eV, has a peak of 12 at 5.2 eV.", "Sunlight (AM1.5G) offers 1.4 mA/cm² above the band gap of 3.08 eV, of which a film 500 nm thick on a mirror, with no reflection at its front, absorbs 0.9. With only the radiative loss of a perfect absorber with that gap, a film's efficiency would be 2.4%.", "Spin–orbit coupling, which is left out, narrows the least direct gap by 0.45 eV, and may move the onsets by as much. The Abbe number would be lower, with the edge so near to blue light. A solar cell's efficiency could be far from this one.", "The remaining notes are on the crystal's structure and ground state.", "An estimate puts this formula's other structure higher. It rests on a stored DFT result in the DFT code's r²SCAN, shifted by a fit to the scale of the DFT code's r²SCAN+rVV10. Only the shift depends on a structure that a learned potential relaxed.", "The ground state's band edges weren't searched for again with spin–orbit coupling, so its gap with that may be too wide."]}, "run_times": {"this_property": ["HSE06 single point with band energies (32 atoms, 8 k-points, bands at 7 k-points): 47 s on 32 vCPUs (AMD EPYC).", "r²SCAN+rVV10 single point with independent-particle optics (32 atoms, 18 k-points, 324 bands, k·p interpolation between the k-points): 92 s on 16 vCPUs (AMD EPYC).", "r²SCAN+rVV10 single point with independent-particle optics (32 atoms, 18 k-points, 1 k-point for the optics, 71 empty bands): 53 s on 16 vCPUs (Intel Xeon).", "Together these used 64 vCPU-minutes."]}}